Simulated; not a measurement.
{"formula": "Hf2TiS6", "space_group": "C2/m", "property": "point defect", "of": {"defect": "interstitial H"}, "method": {"name": "DD-RSH-CAM supercell at one k-point, with the atoms held where r²SCAN+rVV10 left them after a search in PBEsol, and corrected for its size", "program": "Our DFT code for the hybrid's energies, with VASP 6.6.1 for the search and the defect's orbitals, our DFT code for the band gap and the permittivities, and pydefect 0.10.1 for the correction", "known_error": "This sort of defect wasn't checked systematically, but donors' levels deeper than 0.1 eV were 0.4 eV from measured ones on average, and anion vacancies' 0.2 eV. Those checks against measurement, and any on this hybrid's levels in the notes, took its energies from VASP, and weren't repeated with our DFT code's, which are used here."}, "notes": ["Only its likeliest places were calculated, so a lower one may have been missed. Only the nearest neighbours are listed, so longer bonds may be left out."], "caution": "The crystal's structure or ground state is in some doubt; see the notes after the results.", "structure": {"cell": {"a": 13.21, "b": 3.564, "c": 8.495, "beta": 105.65}, "sites": [["Hf", "4i", 0.3342, 0, 0.6719], ["Ti", "2a", 0, 0, 0], ["S", "4i", 0.0262, 0, 0.2949], ["S", "4i", 0.306, 0, 0.3623], ["S", "4i", 0.3689, 0, 0.9778]], "relaxed_in": "r²SCAN+rVV10", "starting_structure": "a calculated one from the Alexandria database"}, "values": {"host_band_gap_eV": 1.52, "stable_charges": [1, 0], "further_charges_may_be_stable": true, "transition_levels": [{"charges": "+1/0", "above_valence_band_eV": 1.16, "below_conduction_band_eV": 0.35}]}, "ground_state": {"method": "r²SCAN+rVV10", "program": "our DFT code", "energy_above_hull_meV_per_atom": 14, "magnetic_order": "none"}, "notes_on_the_results": {"notes": ["Charges from +1 to −1 were calculated, in a supercell of 54 atoms whose images lie 10.7 Å apart. There, at one mean-value k-point, away from Γ, VASP relaxed eleven defect structures with PBEsol, and then, with r²SCAN+rVV10, the best at each charge that the defect held. A relaxation stops, often at its first step in the second functional, once it is predicted to gain under 4 meV more in the first or 8 meV in the second, and that gain is counted. One that runs out of steps may have up to 50 meV left. The size correction (after Kumagai and Oba) uses a static permittivity of 6 to over 200 by axis.", "VASP then ran DD-RSH-CAM on four of the defect's structures and on the perfect cell, with the atoms held. Those are the states that were stable in r²SCAN or might become so, and the hybrid hasn't tested any other charge. The valence-band top is the perfect cell's highest level, moved by r²SCAN's step from its k-point to the true top, and the gap of 1.5 eV is DD-RSH-CAM's by our DFT code. These values leave out spin–orbit coupling, which hardly changes the ground state's gap. DD-RSH-CAM's share of exact exchange falls from 100% at short range to 11% at long range, which is the inverse of the crystal's electronic permittivity, and is half way between at 0.4 Å. Where a band edge is made of d levels whose shell isn't full, DD-RSH-CAM's gap can be far too wide: by 1 to 3 eV in the monoxides from MnO to NiO (Liu et al., 2020, J. Phys.: Condens. Matter 32, 015502). In our tests it is 0.7 eV too wide in TiO₂, whose shell is empty, and in LiCoO₂, whose cobalt has no moment, it is 6.5 eV where HSE06 gives 4.2. Our DFT code then ran each of VASP's DD-RSH-CAM supercells again, with its own PAW files, starting from VASP's spins, and sought no other spin. The hybrid's energies and forces, the potentials for its size corrections and the perfect cell's levels are all our DFT code's. VASP's runs give only the shapes and heights of the defect's orbitals, which decide whether a state counts, and the atoms' shares of the spin.", "As the Fermi level rises through the gap, the defect's charge goes from +1 to 0. (+1/0) lies 1.16 eV above the valence-band top and 0.35 eV below the conduction-band bottom. No negative state was found to be stable in the gap (but no starting structure put a second electron into the first one's distortion).", "Counting from the valence-band top, the study from r²SCAN+rVV10's energies, in HSE06's gap of 1.3 eV, has (+1/0) at 1.16 eV. That puts (+1/0) 0.15 eV below HSE06's conduction-band bottom. That study's energy at a charge of 0 isn't plain r²SCAN's, whose self-interaction tends to spread a carrier. The trapped electron's energy is taken from its orbital, as calculated in the same structure without that carrier.", "At a charge of +1, it has 1 S at 1.36 Å. At a charge of 0, with one unpaired electron and 83% of the atoms' spin on one Ti, it has 1 S at 1.33 Å.", "The remaining notes are on the crystal's structure and ground state.", "At its size, the gap in r²SCAN+rVV10 is typically 20 to 40% too narrow, by our tests, and can be under half the real one."]}, "run_times": {"this_property": ["Our DFT code, r²SCAN DFPT permittivity and Born charges with their ground state (9 atoms, 225 k-points, further k-points of its own for the field's response): 39 s on 16 vCPUs (AMD EPYC).", "Our DFT code, RPA@r²SCAN dielectric matrix at one q-point with its ground state (9 atoms, 3 k-points, 803 empty bands, 150 eV screening cutoff): 11 s on 16 vCPUs (AMD EPYC).", "Our DFT code, DD-RSH-CAM single point (9 atoms, 96 k-points): 64 min on 16 vCPUs (Intel Xeon).", "Our DFT code, DD-RSH-CAM's screened stand-in single point with band energies (9 atoms, 96 k-points, bands at 8 k-points): 2.5 h on 16 vCPUs (Intel Xeon).", "Our DFT code, r²SCAN single point, 2 runs (9 atoms): 7 s (60 k-points) and 16 s (225 k-points) on 4 vCPUs (AMD EPYC).", "Our DFT code, r²SCAN single point with band energies (9 atoms, 120 k-points, bands at 206 k-points): 10 s on 16 vCPUs (AMD EPYC).", "Our DFT code, r²SCAN single point with band energies (9 atoms, 120 k-points, bands at 52 k-points): 15 s on 4 vCPUs (AMD EPYC).", "Our DFT code, HSE06 single point with band energies (9 atoms, 96 k-points, bands at 8 k-points): 60 min on 16 vCPUs (AMD EPYC).", "Our DFT code, r²SCAN single point with band energies (9 atoms, 135 k-points, bands at 4 k-points): 9 s on 4 vCPUs (AMD EPYC).", "Our DFT code, r²SCAN DFPT Γ-point phonons, permittivity and Born charges with their ground state (9 atoms, 225 k-points, further k-points of its own for the field's response): 67 s on 16 vCPUs (AMD EPYC).", "Our DFT code, r²SCAN DFPT Γ-point phonons with their ground state (9 atoms, 960 k-points): 1.7 min on 16 vCPUs (AMD EPYC).", "pydefect, finite-size charge corrections, 18 runs: 2 to 5 s each on 4 vCPUs, summing to 50 s.", "Our DFT code, DD-RSH-CAM single point of a supercell, 5 runs (1 k-point): from 9.5 min (55 atoms) to 25 min (55 atoms, spin-polarised) on 4 vCPUs (Intel Xeon), summing to 66 min.", "Its runs, timed or not, include those on the perfect crystal, and the semilocal search for the defect's structures."]}}